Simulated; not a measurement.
{"formula": "CaWF5", "space_group": "C2/c", "property": "infrared spectrum", "method": {"name": "r²SCAN+U (U = 3 eV on W), from the harmonic vibrations at Γ and the Born charges, with those charges from Berry phases, and with the electronic permittivity in HSE06", "program": "dft", "known_error": "In our tests of r²SCAN on 200 measured infrared and Raman lines of 41 crystals, half of the frequencies were within 1.6% and nine in ten within 7%, soft ones worst, but no intensity was compared with a measurement; none of those tests was on a magnet."}, "notes": ["In our tests HSE06's electronic permittivity was 5% below the measured one in MnO, and 7 to 25% below PBEsol+U's in four oxides.", "By symmetry, the optical modes are 8Ag + 10Bg, seen in Raman spectra alone; and 10Au + 11Bu, seen in infrared spectra alone.", "Only a few kinds of bond are examined in naming a mode's motion, so it may also stretch others.", "The lines are at their harmonic, transverse frequencies. Stability away from Γ wasn't calculated. Intensities are areas, averaged over directions and for a mole of the formula as it's written. A relative one has the largest as 100, and is null where symmetry forbids the line. Brackets give the direction of the field that is absorbed. Only the main shares of the kinetic energy are given.", "The values leave out spin–orbit coupling.", "The remaining notes are on the crystal's structure and ground state.", "The gap in r²SCAN+U may be too narrow, but a U on Mo or W can also open a gap in a crystal that is really a metal.", "The magnetic orders were compared without spin–orbit coupling, which is strong on W, and can change which is lowest.", "r²SCAN+U can choose the wrong magnetic order, or give one to a crystal that really has none."], "caution": "The crystal's structure or ground state is in some doubt; see the notes after the results.", "values": {"infrared_active_lines": 21, "strongest_line_cm-1": 490, "its_intensity_km_per_mol": 690, "total_intensity_km_per_mol": 1997, "highest_polar_longitudinal_frequency_cm-1": 625, "lines": [{"frequency_cm-1": 38, "symmetry": "Bg", "relative_intensity": null, "raman_active": true, "kinetic_energy": "F 100%"}, {"frequency_cm-1": 49, "symmetry": "Bg", "relative_intensity": null, "raman_active": true, "kinetic_energy": "F 100%"}, {"frequency_cm-1": 69, "symmetry": "Ag", "relative_intensity": null, "raman_active": true, "kinetic_energy": "F 100%"}, {"frequency_cm-1": 84, "symmetry": "Bu (⊥ b)", "relative_intensity": 0, "raman_active": false, "kinetic_energy": "W 60%, F 39%"}, {"frequency_cm-1": 86, "symmetry": "Ag", "relative_intensity": null, "raman_active": true, "kinetic_energy": "F 100%"}, {"frequency_cm-1": 111, "symmetry": "Au (∥ b)", "relative_intensity": 0, "raman_active": false, "kinetic_energy": "F 54%, W 45%"}, {"frequency_cm-1": 120, "symmetry": "Bg", "relative_intensity": null, "raman_active": true, "kinetic_energy": "F 97%"}, {"frequency_cm-1": 128, "symmetry": "Au (∥ b)", "relative_intensity": 0, "raman_active": false, "kinetic_energy": "W 67%, F 32%"}, {"frequency_cm-1": 131, "symmetry": "Bu (⊥ b)", "relative_intensity": 8, "raman_active": false, "kinetic_energy": "Ca 61%, F 31%"}, {"frequency_cm-1": 144, "symmetry": "Ag", "relative_intensity": null, "raman_active": true, "kinetic_energy": "F 96%"}, {"frequency_cm-1": 154, "symmetry": "Bu (⊥ b)", "relative_intensity": 2, "raman_active": false, "kinetic_energy": "F 77%, W 20%"}, {"frequency_cm-1": 154, "symmetry": "Au (∥ b)", "relative_intensity": 4, "raman_active": false, "kinetic_energy": "F 84%"}, {"frequency_cm-1": 160, "symmetry": "Bu (⊥ b)", "relative_intensity": 0, "raman_active": false, "kinetic_energy": "F 77%, W 15%"}, {"frequency_cm-1": 172, "symmetry": "Au (∥ b)", "relative_intensity": 5, "raman_active": false, "kinetic_energy": "F 64%, W 28%"}, {"frequency_cm-1": 176, "symmetry": "Bg", "relative_intensity": null, "raman_active": true, "kinetic_energy": "F 98%"}, {"frequency_cm-1": 188, "symmetry": "Ag", "relative_intensity": null, "raman_active": true, "kinetic_energy": "Ca 67%, F 33%"}, {"frequency_cm-1": 199, "symmetry": "Bu (⊥ b)", "relative_intensity": 0, "raman_active": false, "kinetic_energy": "F 95%"}, {"frequency_cm-1": 199, "symmetry": "Bg", "relative_intensity": null, "raman_active": true, "kinetic_energy": "F 79%, Ca 21%"}, {"frequency_cm-1": 208, "symmetry": "Ag", "relative_intensity": null, "raman_active": true, "kinetic_energy": "F 78%, Ca 22%"}, {"frequency_cm-1": 211, "symmetry": "Au (∥ b)", "relative_intensity": 9, "raman_active": false, "kinetic_energy": "F 65%, Ca 19%, W 16%"}, {"frequency_cm-1": 217, "symmetry": "Bu (⊥ b)", "relative_intensity": 6, "raman_active": false, "kinetic_energy": "F 85%"}, {"frequency_cm-1": 221, "symmetry": "Au (∥ b)", "relative_intensity": 0, "raman_active": false, "kinetic_energy": "F 84%, W 16%"}, {"frequency_cm-1": 247, "symmetry": "Bg", "relative_intensity": null, "raman_active": true, "kinetic_energy": "Ca 88%"}, {"frequency_cm-1": 258, "symmetry": "Bu (⊥ b)", "relative_intensity": 24, "raman_active": false, "kinetic_energy": "F 68%, W 18%"}, {"frequency_cm-1": 262, "symmetry": "Au (∥ b)", "relative_intensity": 8, "raman_active": false, "kinetic_energy": "Ca 57%, F 33%"}, {"frequency_cm-1": 268, "symmetry": "Bg", "relative_intensity": null, "raman_active": true, "kinetic_energy": "Ca 78%, F 22%"}, {"frequency_cm-1": 284, "symmetry": "Bu (⊥ b)", "relative_intensity": 8, "raman_active": false, "kinetic_energy": "Ca 77%, W 19%"}, {"frequency_cm-1": 316, "symmetry": "Ag", "relative_intensity": null, "raman_active": true, "kinetic_energy": "F 93%"}, {"frequency_cm-1": 371, "symmetry": "Au (∥ b)", "relative_intensity": 14, "raman_active": false, "kinetic_energy": "F 75%, W 25%"}, {"frequency_cm-1": 413, "symmetry": "Bu (⊥ b)", "relative_intensity": 16, "raman_active": false, "kinetic_energy": "F 85%", "motion": "stretches W–F"}, {"frequency_cm-1": 420, "symmetry": "Au (∥ b)", "relative_intensity": 49, "raman_active": false, "kinetic_energy": "F 89%", "motion": "stretches W–F"}, {"frequency_cm-1": 479, "symmetry": "Bg", "relative_intensity": null, "raman_active": true, "kinetic_energy": "F 100%", "motion": "stretches W–F"}, {"frequency_cm-1": 487, "symmetry": "Ag", "relative_intensity": null, "raman_active": true, "kinetic_energy": "F 100%", "motion": "stretches W–F"}, {"frequency_cm-1": 490, "symmetry": "Bu (⊥ b)", "relative_intensity": 100, "raman_active": false, "kinetic_energy": "F 85%", "motion": "stretches W–F"}, {"frequency_cm-1": 497, "symmetry": "Bu (⊥ b)", "relative_intensity": 31, "raman_active": false, "kinetic_energy": "F 92%", "motion": "stretches W–F"}, {"frequency_cm-1": 523, "symmetry": "Au (∥ b)", "relative_intensity": 3, "raman_active": false, "kinetic_energy": "F 90%", "motion": "stretches W–F"}, {"frequency_cm-1": 533, "symmetry": "Bg", "relative_intensity": null, "raman_active": true, "kinetic_energy": "F 96%", "motion": "stretches W–F"}, {"frequency_cm-1": 577, "symmetry": "Ag", "relative_intensity": null, "raman_active": true, "kinetic_energy": "F 100%", "motion": "stretches W–F"}, {"frequency_cm-1": 605, "symmetry": "Bg", "relative_intensity": null, "raman_active": true, "kinetic_energy": "F 97%", "motion": "stretches W–F"}]}, "structure": {"cell": {"a": 9.248, "b": 6.797, "c": 7.78, "beta": 113.97}, "sites": [["Ca", "4e", 0, 0.4656, 0.25], ["W", "4a", 0, 0, 0], ["F", "4e", 0, 0.1133, 0.25], ["F", "8f", 0.0087, 0.3036, 0.9701], ["F", "8f", 0.2406, 0.0286, 0.627]], "relaxed_in": "r²SCAN+U (U = 3 eV on W)", "starting_structure": "a calculated one from the Alexandria database"}, "ground_state": {"method": "r²SCAN+U", "program": "dft", "energy_above_hull_meV_per_atom": 49, "magnetic_order": "antiferromagnetic"}, "notes_on_the_results": {"notes": ["The Born charges, as means over directions and each element's atoms, are 2.51 for Ca, 3.12 for W and −1.13 for F. A line's dipole needn't follow from the mean Born charges, since their principal values run from −2.26 to −0.35 for F.", "The remaining notes are on the crystal's structure and ground state.", "The lowest calculated mixture of competing phases rests on the fitted energy of W, with which that metal's compounds are usually off by 0.1 eV for each of its atoms, and seldom by over 0.3. Alloys and other metal-rich compounds of W are left out in r²SCAN+U, and one of them might lower the mixture.", "In rougher runs, whose k-points may differ, another magnetic order lies only 2.2 meV per W above the one that is given, and has a gap in r²SCAN+U that is about 0.3 eV narrower."]}, "run_times": {"this_property": ["r²SCAN+U finite-difference Γ-point phonons with their ground state (14 atoms, 48 k-points, spin-polarised): 7.1 min on 16 vCPUs (Intel Xeon).", "r²SCAN+U single point with Berry-phase polarisation, 22 runs (14 atoms, 48 k-points, spin-polarised): 29 to 49 s each on 4 vCPUs (Intel Xeon), summing to 16 min.", "HSE06 single point (14 atoms, 15 k-points, spin-polarised): 32 s on 16 vCPUs (Intel Xeon).", "HSE06 DFPT permittivity and Born charges with their ground state (14 atoms, 15 k-points, spin-polarised): 8.8 min on 16 vCPUs (Intel Xeon).", "Together these used 5.4 vCPU-hours."]}}